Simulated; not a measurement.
{"formula": "Hf2ZrZn9", "space_group": "R-3m", "property": "relaxed structure and formation energy", "method": {"name": "r²SCAN", "program": "dft", "known_error": "On alloys and other crystals with few anions or none in our tests, it missed measured formation enthalpies by 0.05 eV per atom and volumes by 1.5% on average. Its competing phases and elements may have used any of our builds. Put on one zero, their energies agreed within 0.13 meV per atom in nine of ten, but about one magnetic run in fifty ended in another state."}, "notes": ["A learned potential took the relaxation's first steps, and DFT finished it. No distortion of lower symmetry was looked for, except any that an order of spins or orbitals brings, so the crystal may be unstable against one.", "The values with spin–orbit coupling rest on a further run, with no atom moved and the spins started along c. All the others leave it out.", "The hull is built from a list of measured and predicted phases of these elements, in the same method. Most of those were relaxed by a learned potential and then loosely by DFT, which in a few left the potential's cell as it was.", "In our tests the cohesive energies of 22 transition metals missed by 0.4 eV per atom on average, and a compound carries its elements' errors in proportion.", "The states at the Fermi level are averaged over about 0.1 eV.", "A label such as Zn1 counts that element's sites, in the structure's order.", "The formation energy is relative to hcp Hf, ω-Zr (lower in r²SCAN than its usual form) and hcp Zn.", "Our list of phases has no other structure of this formula, so none was compared."], "caution": "Some of these results are doubtful; see the notes after them.", "structure": {"cell": {"a": 5.168, "c": 24.39}, "sites": [["Hf", "6c", 0, 0, 0.1412], ["Zr", "3a", 0, 0, 0], ["Zn", "3b", 0, 0, 0.5], ["Zn", "6c", 0, 0, 0.3348], ["Zn", "18h", 0.163, 0.837, 0.249]], "relaxed_in": "r²SCAN", "before_relaxation": {"source": "a calculated one from the Alexandria database", "space_group": "R-3m", "cell": {"a": 5.229, "c": 24.603}, "sites": [["Hf", "6c", 0, 0, 0.1415], ["Zr", "3a", 0, 0, 0], ["Zn", "3b", 0, 0, 0.5], ["Zn", "6c", 0, 0, 0.3351], ["Zn", "18h", 0.1627, 0.8373, 0.2485]]}}, "values": {"formation_energy_eV_per_atom": -0.266, "energy_above_hull_meV_per_atom": 5, "cohesive_energy_eV_per_atom": 2.9, "band_gap_eV": 0.0, "states_at_fermi_level_per_eV_per_atom": 0.48, "unenhanced_sommerfeld_coefficient_mJ_per_K2_per_mol_of_atoms": 1.13, "density_g_per_cm3": 9.15, "volume_Å3_per_atom": 15.67, "magnetic_order": "ferromagnetic", "kind_of_order_is_decided_in_this_method": true, "net_moment_μB_per_formula_unit": 1.57, "formation_energy_with_spin_orbit_eV_per_atom": -0.266, "band_gap_with_spin_orbit_eV": 0.0, "states_at_fermi_level_with_spin_orbit_per_eV_per_atom": 0.49, "dimensions_of_bonding": 3, "is_polar": false, "nearest_neighbours_Å": {"Zn–Zn": 2.52, "Hf–Zn": 2.93, "Zr–Zn": 2.98}, "neighbours": {"Hf": "12 Zn (6 at 2.93, 3 at 3.01 and 3 at 3.05 Å), 3 Hf at 3.23 Å and 1 Zr at 3.44 Å", "Zr": "18 Zn (6 at 2.98 and 12 at 3.30 Å) and 2 Hf at 3.44 Å", "Zn1": "6 Zn at 2.52 Å and 6 Hf at 3.05 Å [icosahedron]", "Zn2": "9 Zn (3 at 2.53, 3 at 2.55 and 3 at 2.98 Å) and 3 Zr at 2.98 Å", "Zn3": "7 Zn at 2.52 to 2.64 Å, 3 Hf (2 at 2.93 and 1 at 3.01 Å) and 2 Zr at 3.30 Å [icosahedron]"}, "lowest_mixture_of_other_formulas": [{"formula": "ZrZn4", "space_group": "Fm-3m", "share_of_atoms": 0.417, "formation_energy_eV_per_atom": -0.284, "structure_is_by_analogy": true}, {"formula": "HfZn2", "space_group": "Fd-3m", "share_of_atoms": 0.364, "formation_energy_eV_per_atom": -0.288, "structure_is_from": "the Materials Project"}, {"formula": "Hf6Zn23", "space_group": "Fm-3m", "share_of_atoms": 0.22, "formation_energy_eV_per_atom": -0.219, "structure_is_from": "Alexandria"}], "energy_above_that_mixture_meV_per_atom": 5}, "notes_on_the_results": {"notes": ["DFT often gives a metal weak moments that the real one lacks, so this one's may not be real."]}, "run_times": {"relaxation_and_ground_state": ["The learned potential PET-MAD, first guess at the structure, which DFT may not use (12 atoms): 15 s on 4 vCPUs (Intel Xeon).", "r²SCAN single point, 6 runs (12 atoms): from 11 s (196 k-points, light settings) to 62 s (196 k-points, spin-polarised, light settings) on 4 vCPUs, summing to 3.5 min.", "r²SCAN single point, 10 runs (spin-polarised): from 10 s (24 atoms, 98 k-points, light settings) to 36 s (24 atoms, 128 k-points, light settings) on 16 vCPUs (AMD EPYC), summing to 3.9 min.", "r²SCAN relaxation, 4 runs (spin-polarised, 5 steps): from 18 s (12 atoms, 196 k-points) to 1.7 min (24 atoms, 256 k-points) on 16 vCPUs (AMD EPYC), summing to 3.5 min.", "r²SCAN single point with band energies (12 atoms, 512 k-points, bands at 150 k-points, spin-polarised): 27 s on 16 vCPUs (AMD EPYC).", "r²SCAN single point with density of states (12 atoms, 108 k-points, 864-point k-mesh for the density of states, spin-polarised): 20 s on 16 vCPUs (AMD EPYC).", "r²SCAN+SOC single point with density of states (12 atoms, 108 k-points, 864-point k-mesh for the density of states): 43 s on 16 vCPUs (AMD EPYC).", "Together these used 2.6 vCPU-hours."]}}